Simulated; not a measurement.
{"formula": "La2Au4InGe3", "space_group": "P-4m2", "property": "Bader charges", "method": {"name": "r²SCAN, with Bader's analysis of the density", "program": "our DFT code", "known_error": "In our tests on over 100 crystals, our DFT code's and VASP's mean charges of an element differed by 0.01 e in the median, and by about 0.3 e at most, in perchlorates, where our DFT code's match a calculation with all the electrons."}, "notes": ["Sites are numbered by element in the order of the structure's list, and are given only where an element's atoms differ by 0.05 e or more.", "A Bader charge is not an oxidation state: in a salt it's usually smaller, and in an alloy it also counts how the atoms share the space.", "Our own script averages the atoms' charges, and gives any maximum of the density on a bond between two like atoms of a non-metal or metalloid to those atoms.", "Electrons between the atoms, as in an electride, count as an atom's unless the density has a maximum there.", "The values leave out spin–orbit coupling."], "structure": {"cell": {"a": 4.423, "c": 11.109}, "sites": [["La", "2g", 0, 0.5, 0.2323], ["Au", "1a", 0, 0, 0], ["Au", "1b", 0.5, 0.5, 0], ["Au", "2g", 0, 0.5, 0.6455], ["In", "1c", 0.5, 0.5, 0.5], ["Ge", "1d", 0, 0, 0.5], ["Ge", "2g", 0, 0.5, 0.8704]], "relaxed_in": "r²SCAN", "starting_structure": "a calculated one from the Alexandria database"}, "values": {"mean_charges_e": {"La": 1.65, "Au": -0.93, "In": 0.47, "Ge": -0.01}, "charges_of_unlike_sites_e": {"Au1": -0.75, "Au2": -0.73, "Au3": -1.13, "Ge1": -0.05, "Ge2": 0.01}, "mean_basin_volumes_Å3": {"La": 22.7, "Au": 24.2, "In": 19.9, "Ge": 18.5}}, "ground_state": {"method": "r²SCAN", "program": "our DFT code", "energy_above_hull_meV_per_atom": 13, "magnetic_order": "none"}, "run_times": {"this_property": ["Our DFT code, r²SCAN single point with Bader charges (10 atoms, 384 k-points): 43 s on 4 vCPUs (AMD EPYC)."]}}